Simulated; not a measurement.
{"film": "amorphous In–Ga–Sn oxide (In:Ga:Sn = 1:1:1)", "defect": "one added H", "series": "Added H atoms in amorphous In–Ga–Sn oxide (In:Ga:Sn = 1:1:1), from site to site", "method": "Plane-wave PAW DFT in our DFT code, at the one k-point (¼, ¼, ¼) and at the film's own fixed lattice. r²SCAN found the structures, with the middle of a smooth cutoff at 330 eV in the searches and then at 540 eV. HSE06, DD-PBE0 and HISS are single points at those structures, at 510 eV. DD-PBE0 has 1/ε∞ = 0.269 of exact exchange, by the film's calculated ε∞, and HISS is a double range-separated hybrid. An even number of electrons was relaxed without spin, and then tested for a lower magnetic state in r²SCAN, but in the hybrids only at saddles with a narrow gap. \"HSE06, relaxed\" is no single point, but has each structure converged again in HSE06. At each charge DFT relaxed starting structures about the site, and for a full shell that stayed there a learned potential proposed more. The lowest form at the site was taken, which needn't be the lowest in the cell. Where hops were searched, it then settled, step by step, into any lower minimum that it reaches with its electrons kept, either over less than 0.2 eV or, if that minimum is no hop away, by a way no higher than its lowest hop. Values are for the settled form unless they say otherwise. H was searched throughout one sphere, of radius 3.5 Å about an O, so its forms lie at different places. At +1 it's a hydroxyl. At −1 it was searched as H⁻ on metal, and separately as a hydroxyl beside two electrons that metals trap within 4.2 Å of the H, and a level takes the lower of those in each method unless it says otherwise. That second search mostly began by drawing two metals together as the O between them made way, or by making room for a lone pair on any Sn, Sb or Ge. It had no learned potential, hops or settling, so how fast its form arises is unknown, and charge 0 wasn't started from it. A formation energy has the Fermi level at the conduction edge, counts O from ½O₂ and H from ½H₂ at rest, and has Kumagai and Oba's correction for a charge's images. A level (q/q′) is the Fermi level at which those charges tie. Levels are counted from the same method's conduction edge in the perfect cell, with its atoms at rest, so a negative one is in the gap and a positive one in the band. That edge is at Γ, from a 2×2×2 mesh. Electrons that spread over more than a quarter of the atoms are the band's, and give no value. Atoms' shares and charges, lengths and harmonic wavenumbers are r²SCAN's. A free energy adds the ideal gas and three modes for each atom that comes or goes, and no other change in the film's vibrations or edges. To see whether the glass itself had relaxed, each full shell's form was undone, with any missing O put back in the best of up to 25 holes. A form one hop away wasn't, and may include such a gain. It's the end of one of the lowest few hops, and others may end lower. A metal counts as bonded to O and to H within 2.65 and 2.45 Å for In, 2.35 and 2.2 Å for Ga and 2.6 and 2.35 Å for Sn. A bond to O is broken or made if it passes that by 0.15 Å on both sides. Coordinates are in Å from the O, the vacant site, the H or the middle of two H.", "film's_making": "The film is modelled by 6 cubic and periodic cells of 152 atoms, with no surface and no hydrogen of their own. They're fully oxidised (In at +3, Ga at +3, Sn at +4), so no cation dopes them, and they have no carriers. A learned potential cooled each from a melt, at 30 K/ps from 1,900 to 700 K, at no pressure. Its cations began mixed at random, and cells so small can't show whether they would separate. r²SCAN relaxed the cells to zero pressure, though a cube keeps a shear stress, mostly of 1 to 2 GPa, and aged them: it put a vacancy (neutral, and +2) or a proton at each O, or a hydride beside each metal atom, relaxed, undid that and relaxed again, and kept forms that were over 0.04 eV lower with no O–O or metal–metal bond. A wider search can still find lower ones. A sputtered or ALD film isn't made so, and its structure may differ.", "known_errors": "A random sample of defects was repeated, across some tens of amorphous oxides of In or Sn with various other cations. At the same structures, 34 r²SCAN levels differed in VASP by 0.03 eV, and 70 formation energies by 0.05 (root mean squares; 2 and 4% of the gap). From each method's conduction edge, 136 levels lay on average 0.53 eV higher in r²SCAN than in the RPA with G₀W₀'s edge, and 0.38 higher in HSE06 (20 and 14% of G₀W₀'s gap). DD-PBE0's and HISS's differed from the RPA's by 2 and 4% of it (root mean squares), though their gaps are 19 and 23% wider. None of those was a one-electron level, or that of a hydroxyl's own search. At 16 sites in ten oxides with other cations than In, Ga and Zn, about 50% more starts were added to r²SCAN's search for a hydroxyl at −1. Fourteen kept their energy within 0.05 eV. One came out 0.09 eV higher, and one 0.74 lower, which lowers its level by about a third of r²SCAN's gap. The following tests are of the same methods in amorphous In–Ga–Zn oxides. At 34 sites r²SCAN's search was repeated with twice the effort and another seed. Of their 60 forms, 49 kept their energy within 0.05 eV. Seven came out lower, by up to 0.4 eV (about 30% of r²SCAN's gap), and four higher, by up to 0.75. Forms in five compositions were relaxed again in cells eight times as large, in r²SCAN at the lower cutoff and with no new search. Some bare vacancies then gave their electrons to the band, and fell by 0.4 to 1.5 eV (30% of r²SCAN's gap or more), so the small cell can hold forms that a film wouldn't. They were all three neutral ones whose filled level lay within 0.3 eV of the conduction edge, three of 13 from there to 0.7, and seven of nine at +1 within 0.6, but none of 13 deeper forms. With electrons kept at the defect, 39 levels moved by 0.05 eV (root mean square; 4% of that gap), and 81 formation energies by 0.06, but 20 others, in which more than five atoms move over 0.5 Å, by 0.18 (15%). Those tests were made before the hydroxyl was searched at −1. With about twice the starts its energy stayed within 0.05 eV at 17 of 24 sites, fell at six, by up to 0.3 eV (about 25% of r²SCAN's gap), and rose at one, by 0.4. A site then also starts from the whole cell's other minima, which lowered about one in eight, by a median of 0.3 eV and up to 1.2. Others may be missed by as much. In cells eight times as large, 20 forms with two electrons trapped beside one H were relaxed again too. Five of the nine whose filled level lay over r²SCAN's conduction edge or within 0.3 eV of it gave them to the band, but none of 11 deeper ones. With their electrons kept, their levels moved by 0.05 eV (root mean square; 3% of r²SCAN's gap). With the hydroxyl, 13 r²SCAN levels differed in VASP by 0.02 eV (2% of the gap), and 11 lay on average 0.57 eV over the RPA's, HSE06's 0.36 over, DD-PBE0's 0.04 under and HISS's 0.06 over (19, 12, 1 and 2% of G₀W₀'s gap). The correction for images puts its whole charge at the H, which by a model of two point charges lowers its level by about 0.02 eV.", "lab_check": "Nothing that this method gives for defects in this film has been checked against measurements. Against six measured amorphous oxides with Sn or Mg, HSE06's gaps were on average 31% too narrow, and HISS's and DD-PBE0's 12 and 15% off (root mean squares). What follows is of the same method in oxides of In, Ga and Zn alone. We found no measured thermodynamic level or formation energy of this defect in an amorphous film, so those and their trends with composition are unchecked. r²SCAN and HSE06 make H a shallow donor in crystalline ZnO, In₂O₃ and β-Ga₂O₃, as H or muonium is observed to be, while DD-PBE0 and HISS put its (+1/−1) level 0.3 eV under β-Ga₂O₃'s conduction edge. In dense amorphous InGaZnO₄ each method makes the lowest H⁺ stabler than the lowest H⁻ up to the conduction edge, in all eight cells, and in HSE06 no neutral atom was stable at any of 58 sites, as measured carriers and muons imply. A hydroxyl beside two trapped electrons, which was searched after that check, is stabler than the cell's lowest H⁺ at the edge in one of them in DD-PBE0 and HISS, and in none in r²SCAN or HSE06. With no bar set, H⁻'s filled level there (at the 50 or so sites where it stood out from the valence band) was on average 27% shallower in HSE06 than a measured state that grows with H but may be OH's, and 3 to 6% deeper in HISS and DD-PBE0. Five of hydrogen's harmonic wavenumbers in crystalline ZnO and In₂O₃ were 5.3% from measured ones in r²SCAN (root mean square, with the stretches' anharmonicity taken out), which just misses our bar of 5%. HSE06's gap of amorphous InGaZnO₄ is 21% under measured ones, and DD-PBE0's and HISS's are 8 to 9% over.", "cell": {"atoms": "In19 Ga19 Sn19 O95", "side_Å": 12.5, "film's_density_g/cm³": 6.24}, "site": "cell 6, site 113, an O that was chosen at random, apart from its cell's others", "cell's_gap_eV": {"r²SCAN": 1.44, "HSE06": 2.46, "DD-PBE0": 3.33, "HISS": 3.42, "HSE06, relaxed": 2.52}, "calculated_static_permittivity_in_the_correction": 13.7, "charges": [{"charge": "+1", "starting_structures": "60, of which 4 went to another place or bonding", "hydrogen_is": "a hydroxyl", "hydrogen": [{"nearest_O_Å": 1.046, "next_O_Å": 1.45, "between_those_O_Å": 2.5, "nearest_O's_metals": "Ga at 1.86 Å (4 O), Sn at 2.06 Å (5 O)", "Bader_charge_e": 0.64}], "from_the_chosen_site_Å": 2.66, "film's_change": {"furthest_move": "O by 0.50 Å", "bonds_made": "1 Ga–O"}, "atoms_within_3.5_Å_xyz": "H 0.00 0.00 0.00; O -0.63 -0.14 -0.83; O 0.90 0.17 1.13; Ga -2.12 0.95 -0.63; O 0.94 -2.31 -0.11; Ga 2.24 -1.12 0.67; Sn -0.01 -1.78 -1.91; In -0.01 -0.70 2.81; O 2.62 0.86 -1.18; In 2.21 1.99 0.61; O -2.96 0.32 0.92; O -1.21 -2.30 1.86; O 0.48 3.09 0.93; O -1.92 2.71 -0.63; O 1.25 -0.83 -3.10", "H's_wavenumbers_cm⁻¹": [2207, 1435, 1047], "formation_energy_eV": {"r²SCAN": -1.38, "HSE06": -1.21, "DD-PBE0": -0.83, "HISS": -0.77, "HSE06, relaxed": -1.16}, "of_which_the_images'_correction_in_r²SCAN_eV": 0.11, "to_add_for_a_free_energy_eV": {"for its H, against 0.05 bar of H₂": {"100 °C": 0.41, "250 °C": 0.54}}}, {"charge": "0", "searched_without": "any start from the hydroxyl beside trapped electrons, which with one electron may be a form too, and the lowest", "starting_structures": "2, of which 2 gave electrons to the conduction band", "no_form": "r²SCAN found none here, and the hybrids weren't tried."}, {"charge": "−1", "searched_as": "H⁻ on metal", "starting_structures": "45, of which 4 went to another place or bonding and 13 gave electrons to the conduction band", "hydrogen_is": "H on metal", "hydrogen": [{"nearest_O_Å": 2.622, "its_metals": "Sn at 1.75 Å (5 O)", "Bader_charge_e": -0.4}], "from_the_chosen_site_Å": 2.63, "film's_change": {"furthest_move": "O by 0.71 Å", "move_over_0.5_Å": "1 O"}, "atoms_within_3.5_Å_xyz": "H 0.00 0.00 0.00; Sn 1.32 0.55 -1.00; O -2.54 -0.39 -0.52; O 2.60 -0.10 0.67; O 0.42 0.03 2.68; Ga 1.63 -1.06 1.90; O 1.81 -1.42 -1.62; O 0.12 0.64 -2.75; O 1.24 2.49 -0.51; O 0.94 -2.54 1.12; Sn -2.60 1.39 0.58; O -1.75 2.45 -0.87; Ga -0.27 3.20 0.10; O -1.63 -2.18 1.71; O -1.19 2.63 1.66; O -1.27 -2.02 -2.43", "H's_wavenumbers_cm⁻¹": [1759, 760, 658], "highest_filled_Kohn–Sham_level_with_over_8%_on_H,_where_near_or_over_the_valence_edge_eV": {"r²SCAN": -1.08, "HSE06": -1.92, "DD-PBE0": -2.77, "HISS": -2.76}, "formation_energy_eV": {"r²SCAN": 1.21, "HSE06": 1.13, "DD-PBE0": 0.74, "HISS": 0.78}, "of_which_the_images'_correction_in_r²SCAN_eV": 0.11, "to_add_for_a_free_energy_eV": {"for its H, against 0.05 bar of H₂": {"100 °C": 0.31, "250 °C": 0.43}}}, {"charge": "−1", "searched_as": "a hydroxyl beside two trapped electrons", "starting_structures": "122, of which 43 gave electrons to the conduction band, 8 trapped their charge elsewhere in the film and 20 went to another place or bonding", "hydrogen_is": "a hydroxyl", "hydrogen": [{"nearest_O_Å": 0.992, "next_O_Å": 1.6, "between_those_O_Å": 2.54, "nearest_O's_metals": "Ga at 1.92 Å (4 O), Sn at 2.06 Å (6 O)", "Bader_charge_e": 0.64}], "trapped_electrons": {"of_the_highest_filled_level": "Sn with 4 O has 33% (and gains 1.00 e)"}, "from_the_chosen_site_Å": 3.49, "film's_change": {"furthest_move": "O by 3.51 Å", "move_over_0.5_Å": "3 O and 2 Ga", "bonds_broken": "2 In–O, 2 Ga–O and 1 Sn–O", "bonds_made": "1 In–O, 1 Ga–O and 1 Sn–O"}, "atoms_within_3.5_Å_xyz": "H 0.00 0.00 0.00; O 0.88 0.33 0.32; O -1.59 0.05 -0.21; Ga 1.99 -0.40 1.71; Sn -1.78 1.83 0.84; O -0.83 -1.76 1.87; Sn 2.34 1.04 -0.94; O 0.94 0.86 -2.48; Sn -2.43 -1.68 0.58; O -0.92 2.86 -0.65; Sn -1.81 -0.74 -2.44; O 1.82 -2.17 1.34; O 1.13 0.45 3.04; O 2.80 -0.95 -1.42; O -1.93 0.86 2.61", "H's_wavenumbers_cm⁻¹": [3113, 1045, 866], "trapped_electrons'_Kohn–Sham_level_eV": {"r²SCAN": -0.62, "HSE06": -1.23, "DD-PBE0": -2.03, "HISS": -1.81, "HSE06, relaxed": -1.29}, "formation_energy_eV": {"r²SCAN": 0.12, "HSE06": -0.05, "DD-PBE0": -0.41, "HISS": -0.22, "HSE06, relaxed": -0.09}, "of_which_the_images'_correction_in_r²SCAN_eV": 0.09, "to_add_for_a_free_energy_eV": {"for its H, against 0.05 bar of H₂": {"100 °C": 0.43}}, "relaxed_at_+1,_in_r²SCAN_at_the_lower_cutoff": {"over_the_form_given_at_+1_eV": 1.17, "film's_furthest_atom_from_its_first_place_Å": 3.47}}], "level_(+1/−1)_from_the_conduction_edge_eV": {"r²SCAN": 0.75, "HSE06": 0.58, "DD-PBE0": 0.21, "HISS": 0.27, "HSE06, relaxed": 0.53}, "that_level_with_each_form_at_−1_eV": {"searched as H⁻ on metal": {"r²SCAN": 1.29, "HSE06": 1.17, "DD-PBE0": 0.78, "HISS": 0.77}, "searched as a hydroxyl beside two trapped electrons": {"r²SCAN": 0.75, "HSE06": 0.58, "DD-PBE0": 0.21, "HISS": 0.27, "HSE06, relaxed": 0.53}}, "stable_charge_at_the_conduction_edge,_before_any_hop": {"r²SCAN": "+1", "HSE06": "+1", "DD-PBE0": "+1", "HISS": "+1", "HSE06, relaxed": "+1"}, "those_methods_agree_on_it": true, "notes": ["In the first form at −1, relaxing in HSE06 led to another structure, with a move of 0.6 Å, so that has no value.", "In the second form at −1, the film doesn't go back once the defect is undone, but in r²SCAN stays 1.07 eV over where it began."], "note_on_the_runs": "A run of rough relaxations has up to four, with the time of all and the steps of the longest.", "run_times": ["rough r²SCAN relaxations of a search, in our DFT code, 67 runs (152 to 153 atoms): 87 to 2,474 s each on 4 vCPUs (AMD EPYC, AMD EPYC 9755, Intel Xeon).", "relaxations with a learned potential, and not DFT, 2 runs (153 atoms): 7 to 8 s each on one shared H100.", "r²SCAN relaxation and single point, in our DFT code, 5 runs (152 to 153 atoms): 137 to 432 s each on 8 vCPUs (AMD EPYC, Intel Xeon).", "single points in HSE06, DD-PBE0, HISS, with the search for lower states, in our DFT code (153 atoms): 837 s on 16 vCPUs (AMD EPYC).", "HSE06 relaxation and single point, in our DFT code, 2 runs (153 atoms): 380 to 673 s each on 16 vCPUs (AMD EPYC, AMD EPYC 9755).", "r²SCAN force constants by finite differences, in our DFT code, 3 runs (153 atoms): 190 to 392 s each on 8 vCPUs (AMD EPYC, Intel Xeon).", "single points in HSE06, DD-PBE0, HISS, with the search for lower states, in our DFT code, 3 runs (152 to 153 atoms): 35 to 43 s each on one H100.", "HSE06 relaxation and single point, in our DFT code, 2 runs (152 to 153 atoms): 21 to 24 s each on one H100.", "the molecule H₂ in each method, in our DFT code (2 atoms): 237 s on 8 vCPUs (Intel Xeon).", "single points in r²SCAN, HSE06, DD-PBE0, HISS, with the search for lower states, in our DFT code (152 atoms): 102 s on one H100.", "single points in HSE06, with the search for lower states, in our DFT code (152 atoms): 36 s on one H100."]}